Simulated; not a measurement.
{"formula": "Ba3Sb2O8", "space_group": "R-3m", "property": "infrared spectrum", "method": {"name": "r²SCAN, from the harmonic vibrations at Γ and the Born charges", "program": "dft", "known_error": "In our tests of r²SCAN on 200 measured infrared and Raman lines of 41 crystals, half of the frequencies were within 1.6% and nine in ten within 7%, soft ones worst, but no intensity was compared with a measurement."}, "notes": ["By symmetry, the optical modes are 5A1g + 6Eg, seen in Raman spectra alone; 5A2u + 6Eu, seen in infrared spectra alone; and A1u + A2g, seen in neither.", "Only a few kinds of bond are examined in naming a mode's motion, so it may also stretch others.", "The lines are at their harmonic, transverse frequencies, and a negative one is imaginary. Stability away from Γ wasn't calculated. Intensities are areas, averaged over directions and for a mole of the formula as it's written. A relative one has the largest as 100, and is null where symmetry forbids the line. Brackets give the direction of the field that is absorbed. Only the main shares of the kinetic energy are given.", "The values leave out spin–orbit coupling.", "The remaining notes are on the crystal's structure and ground state.", "The gap in r²SCAN is typically 20 to 30% too narrow, by our tests."], "caution": "Some of these results are doubtful; see the notes after them.", "structure": {"cell": {"a": 6.07, "c": 21.451}, "sites": [["Ba", "3a", 0, 0, 0], ["Ba", "6c", 0, 0, 0.2004], ["Sb", "6c", 0, 0, 0.4059], ["O", "6c", 0, 0, 0.3186], ["O", "18h", 0.1646, 0.8354, 0.1017]], "relaxed_in": "r²SCAN", "starting_structure": "a calculated one, made by putting other elements into a structure from the Materials Project or the Crystallography Open Database and relaxing it with the learned potential PET-OMat"}, "values": {"infrared_active_lines": 11, "strongest_line_cm-1": null, "as_calculated_for_the_unstable_structure": {"strongest_line_cm-1": 717, "its_intensity_km_per_mol": 2209, "total_intensity_km_per_mol": 6818, "highest_polar_longitudinal_frequency_cm-1": 813, "lines": [{"frequency_cm-1": -46, "symmetry": "A2g", "relative_intensity": null, "raman_active": false, "kinetic_energy": "O 100%", "motion": "turns SbO₄ groups"}, {"frequency_cm-1": -30, "symmetry": "Eu (⊥ c)", "relative_intensity": 15, "raman_active": false, "kinetic_energy": "Ba 52%, O 46%"}, {"frequency_cm-1": 63, "symmetry": "A1u", "relative_intensity": null, "raman_active": false, "kinetic_energy": "O 100%", "motion": "turns SbO₄ groups"}, {"frequency_cm-1": 69, "symmetry": "Eu (⊥ c)", "relative_intensity": 33, "raman_active": false, "kinetic_energy": "Ba 64%, O 24%"}, {"frequency_cm-1": 85, "symmetry": "Eg", "relative_intensity": null, "raman_active": true, "kinetic_energy": "Ba 54%, Sb 28%, O 18%"}, {"frequency_cm-1": 91, "symmetry": "A1g", "relative_intensity": null, "raman_active": true, "kinetic_energy": "Ba 64%, Sb 29%"}, {"frequency_cm-1": 99, "symmetry": "Eg", "relative_intensity": null, "raman_active": true, "kinetic_energy": "Ba 41%, Sb 36%, O 23%"}, {"frequency_cm-1": 122, "symmetry": "A2u (∥ c)", "relative_intensity": 3, "raman_active": false, "kinetic_energy": "Ba 76%, Sb 20%"}, {"frequency_cm-1": 137, "symmetry": "Eg", "relative_intensity": null, "raman_active": true, "kinetic_energy": "O 93%", "motion": "turns SbO₄ groups"}, {"frequency_cm-1": 145, "symmetry": "Eu (⊥ c)", "relative_intensity": 4, "raman_active": false, "kinetic_energy": "O 64%, Ba 28%"}, {"frequency_cm-1": 158, "symmetry": "A1g", "relative_intensity": null, "raman_active": true, "kinetic_energy": "Sb 50%, Ba 35%, O 15%", "motion": "shifts SbO₄ groups"}, {"frequency_cm-1": 160, "symmetry": "A2u (∥ c)", "relative_intensity": 12, "raman_active": false, "kinetic_energy": "Ba 70%, Sb 21%"}, {"frequency_cm-1": 239, "symmetry": "Eg", "relative_intensity": null, "raman_active": true, "kinetic_energy": "O 97%", "motion": "bends SbO₄ groups"}, {"frequency_cm-1": 248, "symmetry": "Eu (⊥ c)", "relative_intensity": 36, "raman_active": false, "kinetic_energy": "O 65%, Sb 32%", "motion": "bends SbO₄ groups"}, {"frequency_cm-1": 265, "symmetry": "A2u (∥ c)", "relative_intensity": 44, "raman_active": false, "kinetic_energy": "O 83%, Sb 16%", "motion": "bends SbO₄ groups"}, {"frequency_cm-1": 287, "symmetry": "Eu (⊥ c)", "relative_intensity": 0, "raman_active": false, "kinetic_energy": "O 99%", "motion": "bends SbO₄ groups"}, {"frequency_cm-1": 292, "symmetry": "Eg", "relative_intensity": null, "raman_active": true, "kinetic_energy": "O 83%, Sb 17%", "motion": "bends SbO₄ groups"}, {"frequency_cm-1": 387, "symmetry": "A1g", "relative_intensity": null, "raman_active": true, "kinetic_energy": "O 91%", "motion": "bends SbO₄ groups"}, {"frequency_cm-1": 716, "symmetry": "Eg", "relative_intensity": null, "raman_active": true, "kinetic_energy": "O 86%", "motion": "stretches Sb–O antisymmetrically"}, {"frequency_cm-1": 717, "symmetry": "Eu (⊥ c)", "relative_intensity": 100, "raman_active": false, "kinetic_energy": "O 86%", "motion": "stretches Sb–O antisymmetrically"}, {"frequency_cm-1": 735, "symmetry": "A2u (∥ c)", "relative_intensity": 44, "raman_active": false, "kinetic_energy": "O 91%", "motion": "stretches Sb–O"}, {"frequency_cm-1": 743, "symmetry": "A1g", "relative_intensity": null, "raman_active": true, "kinetic_energy": "O 87%", "motion": "stretches Sb–O antisymmetrically"}, {"frequency_cm-1": 763, "symmetry": "A1g", "relative_intensity": null, "raman_active": true, "kinetic_energy": "O 100%", "motion": "stretches Sb–O symmetrically"}, {"frequency_cm-1": 772, "symmetry": "A2u (∥ c)", "relative_intensity": 18, "raman_active": false, "kinetic_energy": "O 97%", "motion": "stretches Sb–O"}]}}, "ground_state": {"method": "r²SCAN", "program": "dft", "energy_above_hull_meV_per_atom": 60, "magnetic_order": "none"}, "notes_on_the_results": {"notes": ["No line or strength counts as a value, since the structure is unstable.", "The Born charges, as means over directions and each element's atoms, are 2.84 for Ba, 3.43 for Sb and −1.92 for O. A line's dipole needn't follow from the mean Born charges, since their principal values run from −2.79 to −1.44 for O.", "An imaginary frequency means that in r²SCAN the crystal would distort along that vibration. Moving the atoms along the vibration at 46i cm⁻¹ would lower the space group to R-3."]}, "run_times": {"this_property": ["r²SCAN DFPT Γ-point phonons, permittivity and Born charges with their ground state (13 atoms, 50 k-points, further k-points of its own for the field's response): 25 s on 16 vCPUs (Intel Xeon)."]}}